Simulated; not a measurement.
{"formula": "H2SeO3", "space_group": "P2_12_12_1", "property": "electric field gradients and quadrupole couplings", "method": {"name": "r²SCAN+rVV10", "program": "dft", "known_error": "In our tests on 74 crystals, 83 quadrupole couplings of various elements lay typically 10% from the measured ones, and within 25% four times in five, though small ones can be far off."}, "notes": ["The gradients are for atoms at rest. Vzz is the tensor's principal value of largest size. A coupling is the size of eQVzz/h, for the isotope's tabulated quadrupole moment Q (Stone, IAEA, INDC(NDS)-0833, 2021). A site's number counts its element's sites in the structure's order.", "Our tests had no ²H. Where water or a CH₃, NH₃ or NH₄ group turns, a measured coupling is an average, and can be far smaller.", "The remaining notes are on the crystal's structure and ground state.", "In a crystal of molecules, the gap in r²SCAN+rVV10 was typically 35 to 45% narrower than by G₀W₀ in our tests."], "caution": "Some of these results are doubtful; see the notes after them.", "structure": {"cell": {"a": 5.063, "b": 5.756, "c": 8.999}, "sites": [["H", "4a", 0.06, 0.0548, 0.3682], ["H", "4a", 0.0953, 0.822, 0.7016], ["Se", "4a", 0.1374, 0.5057, 0.5399], ["O", "4a", 0.109, 0.8006, 0.5899], ["O", "4a", 0.1111, 0.8779, 0.8719], ["O", "4a", 0.1223, 0.5781, 0.1697]], "relaxed_in": "r²SCAN+rVV10", "starting_structure": "a calculated one from the Materials Project"}, "values": {"sites": {"H1": {"Vzz_1e21_V_per_m2": 3.08, "asymmetry": 0.12, "isotope": "2H", "quadrupole_coupling_size_MHz": 0.213, "highest_NQR_line_MHz": 0.166}, "H2": {"Vzz_1e21_V_per_m2": 2.37, "asymmetry": 0.13, "isotope": "2H", "quadrupole_coupling_size_MHz": 0.164, "highest_NQR_line_MHz": 0.128}, "Se": {"Vzz_1e21_V_per_m2": -39.4, "asymmetry": 0.26}, "O1": {"Vzz_1e21_V_per_m2": 12.9, "asymmetry": 0.84, "Vzz_axis": "at 48° to the line to its nearest atom, an H", "isotope": "17O", "quadrupole_coupling_size_MHz": 8.0, "highest_NQR_line_MHz": 2.17}, "O2": {"Vzz_1e21_V_per_m2": 14.4, "asymmetry": 0.07, "Vzz_axis": "towards a neighbouring Se", "isotope": "17O", "quadrupole_coupling_size_MHz": 8.93, "highest_NQR_line_MHz": 2.67}, "O3": {"Vzz_1e21_V_per_m2": -13.8, "asymmetry": 0.98, "isotope": "17O", "quadrupole_coupling_size_MHz": 8.53, "highest_NQR_line_MHz": 2.26}}}, "ground_state": {"method": "r²SCAN+rVV10", "program": "dft", "energy_above_hull_meV_per_atom": 0, "magnetic_order": "none"}, "notes_on_the_results": {"notes": ["By Löwdin's projections, O1's p orbital along the axis of Vzz holds 1.39 electrons, and the two across it 1.79 each on average; O2's p orbital along the axis of Vzz holds 1.38 electrons, and the two across it 1.79 each on average; O3's p orbital along the axis of Vzz holds 1.89 electrons, and the two across it 1.53 each on average. These counts move charge from anions to cations, so they compare only between sites with like neighbours, and to about 0.03 electron. In our tests such counts followed large changes of a gradient, but not always those of about 10%.", "Where the asymmetry is near 1, Vzz's sign and axis say little."]}, "run_times": {"this_property": ["r²SCAN+rVV10 single point with electric field gradients (24 atoms, 150 k-points): 13 s on 16 vCPUs (AMD EPYC).", "r²SCAN+rVV10 single point (24 atoms, 150 k-points): 18 s on 16 vCPUs (AMD EPYC).", "Together these used 8.3 vCPU-minutes."]}}